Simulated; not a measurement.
{"formula": "Mg2CdZnO4", "space_group": "I-42m", "property": "spin–orbit splittings at the band edges", "method": {"name": "r²SCAN with spin–orbit coupling", "program": "dft", "known_error": "In our tests on 11 semiconductors with no atom heavier than tellurium, r²SCAN's split-off energies were typically 5% under the measured ones (in Carrier and Wei, arXiv:cond-mat/0403409), while its gaps are usually too narrow, and its spin splittings have had only one test against measurement (Sakano et al., arXiv:1205.3005)."}, "notes": ["The bands, and so the gap, were made self-consistent with spin–orbit coupling, with no atom moved.", "The remaining notes are on the crystal's structure and ground state.", "The gap of an oxide of Zn, Cd, In or tetravalent Sn in r²SCAN is often half the real one."], "structure": {"cell": {"a": 4.707, "c": 9.241}, "sites": [["Mg", "4d", 0, 0.5, 0.25], ["Cd", "2a", 0, 0, 0], ["Zn", "2b", 0, 0, 0.5], ["O", "8i", 0.2304, 0.2304, 0.3649]], "relaxed_in": "r²SCAN", "starting_structure": "a calculated one from the Alexandria database"}, "values": {"r²SCAN_gap_without_the_coupling_eV": 1.91, "r²SCAN_gap_with_the_coupling_eV": 1.9, "valence_top_at": "Γ", "conduction_bottom_at": "Γ", "valence_spin_splitting_meV": 0, "valence_spin_splitting_coefficient_α_eV_Å": "under 0.05", "conduction_spin_splitting_meV": 0, "conduction_spin_splitting_coefficient_α_eV_Å": "under 0.05"}, "ground_state": {"method": "r²SCAN", "program": "dft", "energy_above_hull_meV_per_atom": 99, "magnetic_order": "none"}, "notes_on_the_results": {"notes": ["Without the coupling, neither edge is a threefold level that lies clear of the other bands, so no split-off energy is given.", "Spins at the valence edge: the band's two branches lie within 1 meV of each other. Near Γ they have no splitting that is linear in k, or one with a coefficient under 0.05 eV Å.", "Spins at the conduction edge: the band's two branches lie within 1 meV of each other. Near Γ they have no splitting that is linear in k, or one with a coefficient under 0.05 eV Å."]}, "run_times": {"this_property": ["r²SCAN+SOC single point with band energies (8 atoms, 5×5×5 k-mesh, with a search for the band edges over many further k-points): 11 s on 16 vCPUs (AMD EPYC)."]}}